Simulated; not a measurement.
{"formula": "ZnMoTeO6", "space_group": "P2_12_12", "property": "point defect", "of": {"defect": "Ho on Te's site"}, "method": {"name": "DD-RSH-CAM supercell at one k-point, with the atoms held where r²SCAN+rVV10 left them after a search in PBEsol, and corrected for its size, with the 4f electrons of Ho held in the core, as many as Ho³⁺ has", "program": "VASP 6.6.1, with our DFT code for the band gap and the permittivities, and pydefect 0.10.1 for the correction", "known_error": "This sort of defect wasn't checked systematically, but donors' levels deeper than 0.1 eV were 0.4 eV from measured ones on average, and anion vacancies' 0.2 eV; any level at which the 4f shell of Ho gains or loses an electron is missing, and so is any charge that needs one."}, "notes": ["Charges from +1 to −1 were calculated, in a supercell of 72 atoms whose images lie 10.3 Å apart. There, at one mean-value k-point, away from Γ, VASP relaxed eight defect structures with PBEsol, and then, with r²SCAN+rVV10, the best at each charge that the defect held. A relaxation stops, often at its first step in the second functional, once it is predicted to gain under 4 meV more in the first or 8 meV in the second, and that gain is counted. One that runs out of steps may have up to 50 meV left. The size correction (after Kumagai and Oba) uses a static permittivity of 7 to 23 by axis.", "The 4f electrons of Ho are held in the core, so any band edge, level or trapping that they would bring is left out.", "This Ho has no valence electron left to give once the defect's charge is −1, so at +1 the further holes are on the host's atoms. Only the nearest neighbours are listed, so longer bonds may be left out.", "The remaining notes are on the crystal's structure and ground state.", "In a wide-gap oxide of Ti, V, Nb, Ta, Mo or W, the gap in r²SCAN+rVV10 is typically 0 to 15% below the measured edge of absorption, by our tests."], "caution": "Some of these results are doubtful; see the notes after them.", "structure": {"cell": {"a": 5.019, "b": 5.241, "c": 8.812}, "sites": [["Zn", "2a", 0, 0, 0.0237], ["Mo", "2b", 0, 0.5, 0.6892], ["Te", "2b", 0, 0.5, 0.2478], ["O", "4c", 0.1523, 0.2845, 0.5721], ["O", "4c", 0.2238, 0.6745, 0.1072], ["O", "4c", 0.2367, 0.1772, 0.2068]], "relaxed_in": "r²SCAN+rVV10", "starting_structure": "a measured one from the Crystallography Open Database"}, "values": {"host_band_gap_eV": 5.02, "stable_charges": [1, -1], "further_charges_may_be_stable": true, "transition_levels": [{"charges": "+1/-1", "above_valence_band_eV": 2.0, "below_conduction_band_eV": 3.02}]}, "ground_state": {"method": "r²SCAN+rVV10", "program": "our DFT code", "energy_above_hull_meV_per_atom": 13, "magnetic_order": "none"}, "notes_on_the_results": {"notes": ["VASP then ran DD-RSH-CAM on four of the defect's structures and on the perfect cell, with the atoms held. Those are the states that were stable in r²SCAN or might become so, and the hybrid hasn't tested any other charge. The valence-band top is the perfect cell's highest level, moved by r²SCAN's step from its k-point to the true top, and the gap of 5.0 eV is DD-RSH-CAM's by our DFT code. These values leave out spin–orbit coupling, which narrows the ground state's gap by 0.03 eV. DD-RSH-CAM's share of exact exchange falls from 100% at short range to 22% at long range, which is the inverse of the crystal's electronic permittivity, and is half way between at 0.3 Å. Where a band edge is made of d levels whose shell isn't full, DD-RSH-CAM's gap can be far too wide: by 1 to 3 eV in the monoxides from MnO to NiO (Liu et al., 2020, J. Phys.: Condens. Matter 32, 015502). In our tests it is 0.7 eV too wide in TiO₂, whose shell is empty, and in LiCoO₂, whose cobalt has no moment, it is 6.5 eV where HSE06 gives 4.2.", "As the Fermi level rises through the gap, the defect's charge goes from +1 to −1. (+1/−1) lies 2.00 eV above the valence-band top and 3.02 eV below the conduction-band bottom. It takes more than one electron at once, but there the charge 0 lies 0.09 eV higher, so near that a negative U isn't shown.", "Counting from the valence-band top, the study from r²SCAN+rVV10's energies, in HSE06's gap of 4.1 eV, has (+1/0) at 1.25 eV; (0/−1) at 1.36 eV. That puts (+1/0) 2.88 eV and (0/−1) 2.77 eV below HSE06's conduction-band bottom. That study's energy at a charge of 0 isn't plain r²SCAN's, whose self-interaction tends to spread a carrier. The trapped hole's energy is taken from its orbital, as calculated in the same structure without that carrier.", "At a charge of −1, it has 8 O at 2.22 to 2.67 Å, where Te had 4 O at 1.91 to 2.10 Å, and lies 0.4 Å off the site. At a charge of +1, it has 8 O at 2.26 to 2.57 Å, where Te had 4 O at 1.91 to 2.10 Å, and lies 0.5 Å off the site, and 4 O atoms have moved 0.7 to 0.9 Å off their sites.", "At a charge of +1, DD-RSH-CAM leaves a force of 1.4 eV/Å, net of any in the perfect cell, on an atom, so that state might gain up to some tenths of an eV by relaxing. With self-interaction taken out, the study in r²SCAN traps a hole 1.36 eV from the valence-band top, at a charge of 0. Methods can differ by half an eV or more on such a carrier, even on one structure."]}, "run_times": {"this_property": ["Our DFT code, r²SCAN DFPT permittivity and Born charges with their ground state (18 atoms, 48 k-points, further k-points of its own for the field's response): 14 s on 16 vCPUs (AMD EPYC).", "Our DFT code, RPA@r²SCAN dielectric matrix at one q-point with its ground state (18 atoms, 4 k-points, 967 empty bands, 150 eV screening cutoff): 39 s on 16 vCPUs (AMD EPYC).", "Our DFT code, DD-RSH-CAM single point (18 atoms, 24 k-points): 46 s on 16 vCPUs (AMD EPYC).", "Our DFT code, DD-RSH-CAM's screened stand-in single point with band energies (18 atoms, 24 k-points, bands at 7 k-points): 95 s on 16 vCPUs (AMD EPYC).", "Our DFT code, r²SCAN single point, 2 runs (18 atoms): 11 s (48 k-points) and 30 s (150 k-points) on 4 vCPUs (Intel Xeon 6975P-C).", "Our DFT code, r²SCAN single point with band energies (18 atoms, 48 k-points, bands at 71 k-points): 10 s on 16 vCPUs (AMD EPYC).", "Our DFT code, r²SCAN single point with band energies, 3 runs (18 atoms): from 12 s (48 k-points, bands at 17 k-points) to 40 s (48 k-points, bands at 46 k-points) on 4 vCPUs (Intel Xeon), summing to 71 s.", "Our DFT code, HSE06 single point with band energies (18 atoms, 24 k-points, bands at 7 k-points): 1.7 min on 16 vCPUs (AMD EPYC).", "Our DFT code, r²SCAN DFPT Γ-point phonons, permittivity and Born charges with their ground state (18 atoms, 48 k-points, further k-points of its own for the field's response): 4.5 min on 4 vCPUs (Intel Xeon Platinum 8488C).", "pydefect, finite-size charge corrections, 17 runs: 2 to 3 s each on 4 vCPUs, summing to 36 s.", "Its runs, timed or not, include those on the perfect crystal, and the semilocal search for the defect's structures."]}}